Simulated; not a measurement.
{"formula": "C6H6Br3N", "space_group": "P2_1/m", "property": "phonon spectrum", "method": {"name": "harmonic phonons by finite displacements in r²SCAN+rVV10", "program": "The DFT code for the forces and phonopy 4.13 for the interpolation, with our own scripts for the force constants and sums", "known_error": "In our tests of r²SCAN on insulators without moments, the highest optical frequency at Γ, without any longitudinal shift, was typically 1.3% from the measured one (91 crystals) and the entropy at 298 K 1.2% (62), with nine in ten within about 6 and 4%, but one soft polar mode was 30% too low."}, "notes": ["The force constants are from frozen waves at 8 distinct wavevectors, on a superlattice that is at least 12 Å across.", "The LO–TO splitting is from Born charges and ε∞ found by perturbation theory with r²SCAN.", "The optical frequencies at Γ are without the shift of the longitudinal modes.", "The sums over the modes are given whether or not the crystal survives to each temperature, and leave out anharmonicity and thermal expansion.", "The low modes, which move whole molecules or free atoms against one another, weren't tested against measurement.", "An instability between the calculated wavevectors could be missed, as could a weak one to a uniform strain.", "The Debye temperature is that of a Debye spectrum with the same mean frequency, and can lie far from the usual one, which rests on the sound waves.", "The dispersion's lines are in the reciprocal axes of the conventional cell, and run from Γ up to the wave that doubles the primitive cell. A point with * is interpolated, which is least sure for the lowest branches, and can make a real mode imaginary. At ζ = 0 the longitudinal modes have their shift for that direction. Only the lowest and the highest modes are listed, and … stands for the rest.", "Wavevectors q are in the reciprocal axes of the conventional cell.", "The remaining notes are on the crystal's structure and ground state.", "In a crystal of molecules, the gap in r²SCAN+rVV10 was typically 35 to 45% narrower than by G₀W₀ in our tests."], "caution": "Some of these results are doubtful; see the notes after them.", "structure": {"cell": {"a": 8.303, "b": 6.491, "c": 8.462, "beta": 106.76}, "sites": [["C", "2e", 0.0025, 0.25, 0.4815], ["C", "2e", 0.065, 0.25, 0.6521], ["C", "2e", 0.1129, 0.25, 0.3854], ["C", "2e", 0.2377, 0.25, 0.7258], ["C", "2e", 0.2848, 0.25, 0.4617], ["C", "2e", 0.3497, 0.25, 0.6322], ["H", "2e", 0.0628, 0.25, 0.2522], ["H", "2e", 0.4346, 0.25, 0.9435], ["H", "2e", 0.484, 0.25, 0.6919], ["H", "2e", 0.868, 0.25, 0.422], ["H", "4f", 0.2653, 0.1181, 0.9529], ["N", "2e", 0.3026, 0.25, 0.9045], ["Br", "2e", 0.4371, 0.25, 0.3321], ["Br", "2e", 0.7054, 0.25, 0.0603], ["Br", "2e", 0.9184, 0.25, 0.787]], "relaxed_in": "r²SCAN+rVV10", "starting_structure": "a measured one from the Crystallography Open Database"}, "values": {"has_imaginary_modes": null, "highest_frequency_cm-1": 3242, "optical_frequencies_at_gamma_cm-1": [28, 31, 31, 32, 47, 49, 50, 55, 68, 74, 77, 107, 107, 125, 148, 154, 162, 186, 186, 187, 192, 213, 213, 270, 272, 281, 284, 333, 333, 390, 390, 446, 449, 493, 494, 552, 552, 554, 556, 693, 693, 699, 699, 844, 844, 865, 866, 885, 885, 985, 985, 1042, 1043, 1078, 1080, 1093, 1095, 1143, 1147, 1152, 1154, 1219, 1223, 1284, 1284, 1353, 1355, 1418, 1418, 1481, 1482, 1500, 1509, 1561, 1563, 1605, 1605, 1607, 1616, 1618, 1624, 2906, 2933, 3171, 3171, 3178, 3179, 3185, 3189, 3190, 3195, 3213, 3214], "highest_longitudinal_frequency_at_gamma_cm-1": 3236, "frequencies_at_zone_boundary_cm-1": {"q = (1/2, 0, 0)": [10, 22, 28, 38, 38, 41, 42, 44, 49, 57, 61, 69, 70, 72, 99, 103, 125, 151, 154, 160, 184, 186, 186, 193, 212, 213, 272, 278, 278, 286, 328, 339, 390, 391, 446, 448, 494, 495, 551, 552, 554, 554, 693, 696, 699, 700, 844, 844, 865, 867, 885, 885, 985, 985, 1042, 1043, 1078, 1080, 1095, 1096, 1143, 1147, 1151, 1152, 1219, 1223, 1283, 1283, 1353, 1356, 1417, 1421, 1482, 1482, 1503, 1505, 1563, 1564, 1604, 1605, 1606, 1617, 1618, 1624, 2909, 2960, 3171, 3171, 3178, 3179, 3186, 3189, 3190, 3193, 3213, 3214], "q = (0, 1/2, 0)": [16, 16, 21, 21, 47, 47, 51, 51, 63, 63, 75, 75, 99, 99, 108, 108, 136, 136, 159, 159, 187, 187, 213, 213, 247, 247, 273, 273, 290, 290, 335, 335, 390, 390, 449, 449, 494, 494, 551, 551, 556, 556, 693, 693, 699, 699, 845, 845, 865, 865, 887, 887, 986, 986, 1043, 1043, 1078, 1078, 1094, 1094, 1148, 1148, 1155, 1155, 1220, 1220, 1284, 1284, 1354, 1354, 1417, 1417, 1479, 1479, 1490, 1490, 1558, 1558, 1605, 1605, 1615, 1615, 1616, 1616, 2915, 2915, 3171, 3171, 3179, 3179, 3183, 3183, 3189, 3189, 3241, 3241], "q = (0, 0, 1/2)": [17, 21, 30, 35, 37, 43, 47, 49, 56, 57, 60, 69, 69, 79, 104, 104, 124, 149, 152, 161, 181, 182, 188, 194, 212, 213, 270, 273, 277, 288, 328, 336, 391, 392, 447, 448, 494, 494, 550, 551, 554, 557, 693, 694, 699, 699, 844, 844, 864, 867, 885, 885, 985, 985, 1042, 1043, 1078, 1079, 1095, 1095, 1143, 1147, 1151, 1151, 1219, 1224, 1284, 1284, 1353, 1355, 1417, 1420, 1481, 1484, 1503, 1510, 1561, 1561, 1605, 1606, 1607, 1616, 1617, 1624, 2908, 2942, 3171, 3171, 3178, 3179, 3186, 3188, 3190, 3195, 3213, 3214], "q = (1/2, 0, 1/2)": [22, 27, 28, 29, 33, 34, 36, 44, 58, 59, 60, 72, 74, 77, 99, 101, 123, 151, 153, 161, 181, 182, 187, 194, 213, 213, 272, 274, 280, 284, 331, 333, 391, 393, 446, 449, 494, 495, 550, 551, 553, 554, 695, 697, 699, 700, 844, 845, 864, 866, 885, 886, 985, 985, 1041, 1041, 1075, 1079, 1093, 1095, 1143, 1147, 1153, 1154, 1219, 1224, 1284, 1284, 1353, 1356, 1416, 1419, 1482, 1484, 1502, 1510, 1560, 1562, 1605, 1605, 1608, 1618, 1622, 1624, 2908, 2941, 3171, 3171, 3178, 3179, 3186, 3189, 3191, 3193, 3213, 3214], "q = (1/2, 1/2, 1/2)": [31, 31, 36, 36, 50, 50, 56, 56, 65, 65, 74, 74, 95, 95, 103, 103, 137, 137, 159, 159, 182, 182, 212, 212, 241, 241, 275, 275, 290, 290, 334, 334, 392, 392, 447, 447, 495, 495, 550, 550, 555, 555, 696, 696, 700, 700, 846, 846, 864, 864, 887, 887, 985, 985, 1041, 1041, 1076, 1076, 1093, 1093, 1148, 1148, 1155, 1155, 1220, 1220, 1284, 1284, 1354, 1354, 1416, 1416, 1473, 1473, 1496, 1496, 1557, 1557, 1605, 1605, 1614, 1614, 1618, 1618, 2919, 2919, 3171, 3171, 3178, 3178, 3181, 3181, 3189, 3189, 3239, 3239], "q = (1/2, 1/2, 0)": [34, 34, 40, 40, 47, 47, 53, 53, 65, 65, 71, 71, 93, 93, 105, 105, 136, 136, 159, 159, 185, 185, 213, 213, 241, 241, 276, 276, 289, 289, 336, 336, 390, 390, 447, 447, 495, 495, 551, 551, 554, 554, 694, 694, 700, 700, 846, 846, 865, 865, 887, 887, 985, 985, 1042, 1042, 1077, 1077, 1094, 1094, 1148, 1148, 1152, 1152, 1220, 1220, 1282, 1282, 1354, 1354, 1419, 1419, 1479, 1479, 1488, 1488, 1559, 1559, 1604, 1604, 1615, 1615, 1616, 1616, 2922, 2922, 3171, 3171, 3178, 3178, 3182, 3182, 3189, 3189, 3239, 3239], "q = (0, 1/2, 1/2)": [35, 35, 42, 42, 50, 50, 56, 56, 66, 66, 72, 72, 97, 97, 105, 105, 136, 136, 160, 160, 181, 181, 212, 212, 241, 241, 274, 274, 290, 290, 334, 334, 391, 391, 449, 449, 494, 494, 551, 551, 555, 555, 693, 693, 700, 700, 845, 845, 864, 864, 887, 887, 986, 986, 1042, 1042, 1078, 1078, 1095, 1095, 1149, 1149, 1152, 1152, 1221, 1221, 1284, 1284, 1354, 1354, 1418, 1418, 1473, 1473, 1495, 1495, 1557, 1557, 1605, 1605, 1614, 1614, 1616, 1616, 2918, 2918, 3171, 3171, 3178, 3178, 3181, 3181, 3189, 3189, 3239, 3239]}, "dispersion_cm-1": {"(ζ, 0, 0)": {"ζ = 0": [0, 0, 0, 28, 31, 31, 33, 47, 49, 50, 55, 68, 74, 77, 107, 113, 125, "…", 3185, 3190, 3190, 3195, 3213, 3214], "ζ = 1/4*": [6, 18, 26, 30, 34, 36, 39, 46, 47, 50, 58, 69, 72, 75, 104, "…", 3189, 3190, 3194, 3213, 3214], "ζ = 1/2": [10, 22, 28, 38, 39, 41, 42, 44, 49, 57, 61, 69, 70, 72, 99, "…", 3189, 3190, 3193, 3213, 3214]}, "(0, ζ, 0)": {"ζ = 0": [0, 0, 0, 28, 31, 32, 33, 47, 49, 50, 55, 68, 74, 77, 107, 107, 125, "…", 3189, 3190, 3195, 3214, 3236], "ζ = 1/4*": [8, 12, 24, 27, 39, 46, 46, 49, 51, 68, 73, 75, 76, 79, 106, "…", 3187, 3189, 3190, 3228, 3240], "ζ = 1/2": [16, 16, 21, 21, 47, 47, 51, 51, 63, 63, 75, 75, 99, 99, 108, 108, 136, 136, 159, 159, 187, 187, 213, 213, 247, 247, 273, 273, 290, 290, "…", 3171, 3171, 3179, 3179, 3183, 3183, 3189, 3189, 3241, 3241]}, "(0, 0, ζ)": {"ζ = 0": [0, 0, 0, 28, 31, 31, 33, 47, 49, 50, 55, 68, 74, 84, 107, 108, 125, "…", 3189, 3190, 3196, 3213, 3214], "ζ = 1/4*": [9, 22, 28, 29, 31, 36, 41, 49, 52, 52, 57, 69, 72, 82, 105, "…", 3189, 3190, 3195, 3213, 3214], "ζ = 1/2": [17, 21, 30, 35, 37, 43, 47, 49, 56, 57, 60, 69, 69, 79, 104, "…", 3188, 3190, 3195, 3213, 3214]}}, "density_of_states": {"bin_width_cm-1": 200, "percent_of_modes": [23, 12, 8, 4, 8, 10, 6, 8, 6, 0, 0, 0, 0, 0, 2, 8, 2]}, "mean_frequency_cm-1": 1015, "mean_frequency_by_element_cm-1": {"C": 848, "H": 1683, "N": 741, "Br": 105}, "debye_temperature_of_the_mean_frequency_K": 1947, "widest_gap_cm-1": 1282, "branch_groups": [{"branches": 16, "range_cm-1": [0, 112], "kinetic_energy_percent": {"Br": 86, "C": 10}}, {"branches": 4, "range_cm-1": [123, 170], "kinetic_energy_percent": {"C": 64, "Br": 14, "H": 11, "N": 11}}, {"branches": 6, "range_cm-1": [181, 251], "kinetic_energy_percent": {"Br": 43, "C": 29, "H": 18, "N": 10}}, {"branches": 4, "range_cm-1": [269, 291], "kinetic_energy_percent": {"C": 42, "N": 26, "H": 24}}, {"branches": 2, "range_cm-1": [328, 339], "kinetic_energy_percent": {"H": 46, "C": 37, "N": 15}}, {"branches": 2, "range_cm-1": [390, 393], "kinetic_energy_percent": {"C": 53, "Br": 25, "N": 11, "H": 10}}, {"branches": 2, "range_cm-1": [446, 452], "kinetic_energy_percent": {"C": 73, "H": 27}}, {"branches": 2, "range_cm-1": [493, 495], "kinetic_energy_percent": {"C": 61, "H": 21, "N": 12}}, {"branches": 4, "range_cm-1": [550, 557], "kinetic_energy_percent": {"C": 72, "N": 14, "H": 13}}, {"branches": 4, "range_cm-1": [693, 701], "kinetic_energy_percent": {"C": 85, "H": 12}}, {"branches": 2, "range_cm-1": [844, 847], "kinetic_energy_percent": {"H": 76, "C": 24}}, {"branches": 2, "range_cm-1": [863, 868], "kinetic_energy_percent": {"C": 71, "N": 18}}, {"branches": 2, "range_cm-1": [885, 887], "kinetic_energy_percent": {"H": 73, "C": 27}}, {"branches": 2, "range_cm-1": [985, 986], "kinetic_energy_percent": {"H": 75, "C": 25}}, {"branches": 2, "range_cm-1": [1041, 1044], "kinetic_energy_percent": {"C": 87, "H": 11}}, {"branches": 2, "range_cm-1": [1075, 1082], "kinetic_energy_percent": {"H": 64, "C": 24, "N": 12}}, {"branches": 2, "range_cm-1": [1093, 1096], "kinetic_energy_percent": {"C": 50, "H": 48}}, {"branches": 4, "range_cm-1": [1143, 1155], "kinetic_energy_percent": {"H": 73, "C": 18}}, {"branches": 2, "range_cm-1": [1219, 1224], "kinetic_energy_percent": {"C": 62, "H": 30}}, {"branches": 2, "range_cm-1": [1282, 1285], "kinetic_energy_percent": {"H": 76, "C": 22}}, {"branches": 2, "range_cm-1": [1353, 1356], "kinetic_energy_percent": {"C": 98}}, {"branches": 2, "range_cm-1": [1415, 1421], "kinetic_energy_percent": {"C": 74, "H": 23}}, {"branches": 4, "range_cm-1": [1473, 1511], "kinetic_energy_percent": {"H": 61, "C": 33}}, {"branches": 2, "range_cm-1": [1557, 1567], "kinetic_energy_percent": {"H": 72, "C": 24}}, {"branches": 6, "range_cm-1": [1604, 1624], "kinetic_energy_percent": {"C": 56, "H": 43}}, {"branches": 2, "range_cm-1": [2906, 2965], "kinetic_energy_percent": {"H": 93}}, {"branches": 2, "range_cm-1": [3171, 3171], "kinetic_energy_percent": {"H": 92}}, {"branches": 6, "range_cm-1": [3178, 3196], "kinetic_energy_percent": {"H": 93}}, {"branches": 2, "range_cm-1": [3213, 3242], "kinetic_energy_percent": {"H": 92}}], "zero_point_energy_meV_per_atom": 188.8, "vibrational_free_energy_meV_per_atom": {"50 K": 188, "100 K": 186, "200 K": 176, "298 K": 163, "600 K": 99, "1000 K": -25}, "vibrational_entropy_J_per_K_mol_atoms": {"50 K": 3.0, "100 K": 6.3, "200 K": 11.4, "298 K": 15.4, "600 K": 25.0, "1000 K": 34.3}, "isochoric_heat_capacity_J_per_K_mol_atoms": {"50 K": 3.7, "100 K": 6.0, "200 K": 8.8, "298 K": 11.1, "600 K": 16.4, "1000 K": 20.0}, "isochoric_specific_heat_at_298_K_J_per_g_K": 0.536, "mean_on_site_force_constant_N_per_m": {"C": 738, "H": 233, "N": 936, "Br": 101}, "rms_displacement_along_one_axis_at_298_K_Å": null, "rms_displacement_along_one_axis_at_0_K_Å": null, "rms_displacement_by_axis_at_298_K_Å": null}, "ground_state": {"method": "r²SCAN+rVV10", "program": "dft", "energy_above_hull_meV_per_atom": 183, "magnetic_order": "none"}, "notes_on_the_results": {"notes": ["The mode of 10 cm⁻¹ at q = (1/2, 0, 0) is within the calculation's noise of zero, and so might be imaginary.", "The zone's boundary is listed only where a wave doubles the cell. The softest mode there has 78% of its kinetic energy on Br and 12% on C, and moves the atoms mostly along b. H moves furthest.", "A mode at Γ or on the zone's boundary is too soft, beside the calculation's noise, to be sure of its frequency or that it's real, so the displacements are unsettled and may be far off, and the sums at 50 to 200 K are less sure than the rest."]}, "run_times": {"this_property": ["r²SCAN+rVV10 single point, 252 runs: from 4 s (32 atoms, 32 k-points) to 50 s (64 atoms, 16 k-points) on 16 vCPUs, summing to 86 min.", "r²SCAN DFPT permittivity and Born charges with their ground state (32 atoms, 24 k-points, further k-points of its own for the field's response): 26 s on 16 vCPUs (Intel Xeon).", "phonopy, phonon spectrum and thermal properties from given force constants (32 atoms): 8 s on 4 vCPUs (AMD EPYC).", "phonopy, phonon density of states from given force constants (32 atoms): 3 s on 4 vCPUs (AMD EPYC).", "phonopy, phonon dispersion from given force constants (32 atoms): 2 s on 4 vCPUs (AMD EPYC).", "Together these used 23 vCPU-hours."]}}